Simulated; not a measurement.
{"material": "amorphous SiO₂/largely crystalline HfO₂ with an oxide layer of 50% In and 50% Nd", "family": "dipole layers between amorphous silica and largely crystalline hafnia", "design": {"dopant": "Nd", "codopant": "In", "share": 50}, "added_cations_1e14_per_cm2": {"In": 3.63, "Nd": 3.63}, "method": "Learned potentials made this structure. NEP89 quenched the two films, and PET-MAD relaxed them, and then, with every mass set to 25 u, melted the middle of the stack at 5000 K, held it at 3200 K for 4.5 ps, cooled it to 1400 K in 9 ps and then to 100 K, and relaxed it. r²SCAN in our DFT code at 500 eV (PAW, Γ point, dipole correction) then relaxed it for up to 12 steps, towards 0.12 eV/Å. Atoms tagged 0 stayed where the potentials put them, and those tagged 2 moved as one body. The undoped stacks' and crystalline oxides' values were calculated beforehand in our DFT code, with the same PAW files. A threshold shift is the vacuum step of a blank, which is the same stack with a layer of HfO₂, less this stack's. The learned potential is poor for open 4f shells, so it melted La in place of Nd, and only the DFT relaxation tells the two apart. There Nd is trivalent, with its 4f electrons held in the core, so their levels are left out of the gap.", "check_against_measurements": "This method missed its check: for six elements, differences between mean shifts were 0.32 V off, where 0.25 was allowed and predicting no change gives 0.44. That supports a large change's direction, and not its size. The other quantities are unchecked. No measured shift was compared for In. No measured shift was compared for Nd.", "limits": "There is no silicon channel, gate metal or fixed charge, and the layer was put at the interface by hand. The potentials have no explicit long-range electrostatics. PET-MAD's energies favour large dipoles more than r²SCAN's do, so it probably exaggerates differences between layers. The slab's free faces can set its gap. The melt's height is fixed by an assumed volume for each oxide, which the added thickness mostly repeats.", "note": "This is one small glass. Its step scatters from glass to glass by 0.6 to 1.2 V, depending on the layer, so only the mean of many is a prediction. A state's shares are as our DFT code divides it among the atoms, and another division would give other shares.", "caution": "Some of these results are doubtful; see the notes after them.", "zero_of_the_shifts": "The blank only adds HfO₂ to HfO₂, which should shift nothing, yet its vacuum step lies 0.26 ± 0.05 V from that of the stack with no layer, for an unknown cause. So the zero of these shifts is unsure by about that much, and those from the blank were mostly more negative than the measured ones.", "threshold_shift_of_all_cells_V": {"mean": -0.443, "standard_error": 0.072, "cells": 127, "mean_from_the_stack_with_no_layer": -0.181}, "r2SCAN": {"vacuum_step_hafnia_less_silica_eV": -0.894, "slab_gap_eV": 3.352, "highest_filled_state_shares": {"O": 0.95, "Si": 0.01, "Hf": 0.02, "Nd": 0.0, "In": 0.01}, "lowest_empty_state_shares": {"O": 0.57, "Si": 0.06, "Hf": 0.03, "Nd": 0.03, "In": 0.32}, "threshold_shift_V": -0.882, "largest_force_left_eV_per_angstrom": 0.094, "dopants": {"In": {"effective_coordination_number": 4.82, "oxygen_bond_angstrom": 2.132, "share_of_its_oxygens_on_Si": 0.78, "share_of_its_oxygens_on_Hf": 0.39}, "Nd": {"effective_coordination_number": 5.4, "oxygen_bond_angstrom": 2.408, "share_of_its_oxygens_on_Si": 0.71, "share_of_its_oxygens_on_Hf": 0.38}}, "Si_O_Si_bridges": 37, "oxygens_on_one_Si": 22, "O_O_bonds": 0}, "structure_from_the_learned_potentials": {"cell_angstrom": [10.5, 10.5, 30.0], "elements": "O O Si O Si Si Si O O O O Si O O O O O O O Si O Si O Si O Si Si O O Si O Si O O O O O Si O O Si O Si Si O O Si O O O O Si Si O O O Si O Si O O O O O O O O Si O Si Si O O O O O Hf O O Hf Hf Hf O O Hf O O O O O Hf O O Hf Hf Hf Hf O O O O O Hf O Hf O O O Hf O O O O O O O Hf Hf Hf Hf Hf O Hf Hf O O O O O O Hf O O Hf O O O Hf O O Hf O O O O Nd In O O Nd O Nd O O O O In O In O O O Nd In", "tags": "10101110010010010110101010010010010000111011101000000100111001110110001011212111111121122221121212111121122121122222111111212111111121111221111111111111111111111111", "positions_angstrom": [[3.729, 1.091, 10.094], [4.858, 1.587, 7.848], [5.099, 6.931, 9.721], [4.294, 5.002, 6.926], [1.73, 5.394, 16.695], [2.856, 0.899, 11.435], [2.417, 7.437, 14.377], [9.667, 4.363, 6.33], [8.791, 8.791, 8.474], [1.825, 6.182, 18.057], [9.619, 6.216, 7.994], [8.195, 3.984, 6.951], [4.214, 6.22, 10.904], [8.882, 0.385, 5.379], [7.023, 5.058, 6.595], [10.298, 3.721, 10.421], [2.601, 3.229, 6.114], [1.587, 1.942, 11.242], [7.964, 2.588, 10.959], [2.325, 1.642, 6.215], [7.735, 7.539, 17.912], [7.65, 1.052, 6.225], [6.778, 0.158, 11.09], [9.894, 7.629, 8.73], [7.314, 8.442, 12.417], [5.708, 5.776, 7.183], [1.197, 8.036, 6.454], [8.504, 3.51, 14.948], [0.794, 8.129, 8.052], [0.125, 5.529, 6.9], [6.003, 8.175, 10.185], [8.999, 10.402, 8.479], [2.305, 1.253, 7.818], [4.809, 3.565, 11.226], [0.942, 1.291, 5.472], [7.701, 0.554, 7.777], [5.988, 5.991, 8.77], [3.509, 1.893, 8.725], [3.579, 1.142, 12.849], [9.114, 5.61, 13.439], [3.795, 4.71, 11.647], [0.524, 9.231, 5.602], [6.153, 9.163, 11.507], [7.311, 7.183, 16.368], [2.216, 4.587, 11.1], [8.339, 3.732, 8.548], [1.051, 3.469, 11.425], [3.242, 3.494, 8.734], [4.696, 9.592, 7.291], [5.389, 7.23, 6.521], [7.774, 2.646, 6.172], [4.857, 0.524, 6.59], [4.173, 8.086, 7.198], [8.215, 5.338, 10.773], [3.883, 7.493, 8.692], [3.593, 0.827, 5.606], [8.669, 3.922, 10.181], [2.038, 9.976, 11.443], [8.017, 4.985, 14.506], [1.544, 5.079, 7.56], [6.196, 0.616, 5.691], [8.947, 0.659, 12.6], [6.584, 0.289, 13.99], [10.254, 7.473, 10.308], [0.556, 6.672, 5.833], [9.185, 0.433, 9.978], [3.728, 4.755, 13.244], [10.387, 0.167, 5.959], [2.803, 8.039, 6.338], [2.924, 4.26, 7.329], [8.227, 0.967, 11.186], [10.269, 0.291, 7.569], [5.058, 2.846, 21.014], [8.425, 1.018, 21.764], [6.034, 4.552, 22.797], [2.594, 2.672, 21.87], [1.759, 6.298, 23.774], [2.272, 9.026, 14.343], [1.678, 9.823, 17.997], [1.536, 6.486, 19.986], [3.293, 2.204, 16.436], [4.764, 0.119, 18.535], [9.776, 8.559, 13.162], [8.253, 5.993, 15.794], [9.444, 1.05, 23.552], [9.963, 6.237, 19.476], [6.562, 1.047, 18.79], [6.032, 1.052, 22.805], [8.23, 2.799, 23.899], [3.088, 8.05, 23.736], [6.922, 6.304, 22.179], [3.009, 4.468, 16.338], [2.466, 4.553, 20.203], [1.759, 9.796, 23.778], [3.984, 8.082, 21.876], [6.922, 2.801, 22.18], [1.582, 2.639, 19.81], [8.228, 6.294, 23.894], [7.688, 4.176, 18.117], [3.256, 0.762, 19.905], [9.549, 9.766, 18.658], [8.482, 7.929, 21.798], [9.446, 4.55, 23.539], [7.601, 9.629, 20.259], [8.302, 9.66, 14.055], [3.084, 1.048, 23.725], [0.007, 2.792, 22.836], [4.946, 6.349, 21.252], [6.922, 9.802, 22.182], [8.441, 4.66, 21.804], [2.51, 6.328, 21.931], [8.227, 9.796, 23.905], [0.006, 6.297, 22.838], [0.006, 9.796, 22.847], [6.031, 8.052, 22.806], [0.719, 4.545, 24.612], [3.864, 4.593, 21.759], [4.012, 1.022, 21.899], [5.843, 6.812, 18.735], [8.772, 4.668, 19.796], [5.938, 3.199, 18.988], [5.125, 4.976, 18.988], [9.444, 8.05, 23.548], [8.936, 8.084, 19.704], [3.086, 4.552, 23.724], [0.371, 8.245, 20.434], [0.429, 0.99, 20.223], [2.548, 9.854, 21.931], [9.778, 10.355, 15.376], [10.375, 3.598, 19.573], [0.402, 0.488, 17.038], [5.012, 9.809, 21.288], [0.718, 1.05, 24.621], [8.567, 0.818, 19.587], [7.598, 2.866, 20.259], [1.533, 6.542, 15.477], [2.881, 8.026, 20.081], [1.758, 2.797, 23.772], [0.718, 8.044, 24.619], [4.214, 0.305, 16.631], [1.555, 9.797, 19.952], [4.701, 2.913, 15.178], [7.352, 6.404, 20.117], [9.363, 1.654, 17.761], [3.971, 7.141, 14.709], [4.769, 9.533, 14.581], [4.686, 5.147, 15.079], [0.397, 4.534, 16.24], [4.729, 9.146, 12.219], [5.654, 2.494, 13.094], [1.683, 2.188, 17.887], [2.089, 7.818, 10.982], [0.676, 3.483, 13.002], [5.846, 6.466, 16.681], [1.656, 1.225, 15.556], [1.728, 6.767, 13.025], [0.555, 5.176, 14.054], [5.133, 8.661, 18.632], [8.839, 7.054, 11.895], [4.4, 2.353, 18.128], [6.506, 4.94, 13.981], [7.201, 8.436, 15.364], [0.812, 0.268, 13.563], [9.202, 3.463, 16.845]]}, "structure_after_r2SCAN": {"cell_angstrom": [10.5, 10.5, 30.0], "elements": "O O Si O Si Si Si O O O O Si O O O O O O O Si O Si O Si O Si Si O O Si O Si O O O O O Si O O Si O Si Si O O Si O O O O Si Si O O O Si O Si O O O O O O O O Si O Si Si O O O O O Hf O O Hf Hf Hf O O Hf O O O O O Hf O O Hf Hf Hf Hf O O O O O Hf O Hf O O O Hf O O O O O O O Hf Hf Hf Hf Hf O Hf Hf O O O O O O Hf O O Hf O O O Hf O O Hf O O O O Nd In O O Nd O Nd O O O O In O In O O O Nd In", "tags": "10101110010010010110101010010010010000111011101000000100111001110110001011212111111121122221121212111121122121122222111111212111111121111221111111111111111111111111", "positions_angstrom": [[3.673, 1.156, 10.128], [4.858, 1.587, 7.848], [5.085, 6.919, 9.716], [4.294, 5.002, 6.926], [1.244, 5.665, 16.418], [2.805, 0.993, 11.486], [2.065, 7.78, 14.175], [9.667, 4.363, 6.33], [8.791, 8.791, 8.474], [1.301, 6.47, 17.768], [9.619, 6.216, 7.994], [8.195, 3.984, 6.951], [4.124, 6.295, 10.883], [8.882, 0.385, 5.379], [7.023, 5.058, 6.595], [10.205, 3.693, 10.304], [2.601, 3.229, 6.114], [1.541, 2.054, 11.334], [7.795, 2.706, 10.875], [2.325, 1.642, 6.215], [7.217, 7.826, 17.677], [7.65, 1.052, 6.225], [6.63, 0.231, 10.865], [9.894, 7.629, 8.73], [7.066, 8.603, 12.34], [5.708, 5.776, 7.183], [1.197, 8.036, 6.454], [7.87, 3.763, 14.658], [0.794, 8.129, 8.052], [0.125, 5.529, 6.9], [6.008, 8.178, 10.08], [8.999, 10.402, 8.479], [2.305, 1.253, 7.818], [4.599, 3.693, 11.462], [0.942, 1.291, 5.472], [7.701, 0.554, 7.777], [5.988, 5.991, 8.77], [3.509, 1.893, 8.725], [3.561, 1.209, 12.89], [8.857, 5.872, 13.309], [3.554, 4.86, 11.672], [0.524, 9.231, 5.602], [5.977, 9.27, 11.319], [6.823, 7.435, 16.148], [2.062, 4.682, 10.946], [8.339, 3.732, 8.548], [0.931, 3.562, 11.342], [3.242, 3.494, 8.734], [4.696, 9.592, 7.291], [5.389, 7.23, 6.521], [7.774, 2.646, 6.172], [4.857, 0.524, 6.59], [4.173, 8.086, 7.198], [8.205, 5.461, 10.686], [3.883, 7.493, 8.692], [3.593, 0.827, 5.606], [8.596, 4.008, 10.147], [1.897, 10.122, 11.45], [7.62, 5.322, 14.245], [1.544, 5.079, 7.56], [6.196, 0.616, 5.691], [8.661, 0.848, 12.518], [6.293, 0.55, 13.823], [10.276, 7.551, 10.3], [0.556, 6.672, 5.833], [9.118, 0.499, 9.967], [3.142, 5.132, 13.195], [10.387, 0.167, 5.959], [2.803, 8.039, 6.338], [2.924, 4.26, 7.329], [8.034, 1.086, 11.054], [10.269, 0.291, 7.569], [4.532, 3.124, 20.677], [7.89, 1.304, 21.42], [5.499, 4.838, 22.458], [2.074, 2.975, 21.542], [1.224, 6.585, 23.435], [1.91, 9.36, 14.256], [1.252, 10.146, 17.698], [1.002, 6.773, 19.685], [2.829, 2.536, 16.086], [4.206, 0.39, 18.162], [9.502, 8.833, 13.056], [7.808, 6.282, 15.572], [8.91, 1.336, 23.213], [9.438, 6.52, 19.186], [6.017, 1.307, 18.428], [5.498, 1.338, 22.465], [7.696, 3.086, 23.56], [2.554, 8.336, 23.396], [6.387, 6.591, 21.84], [2.521, 4.735, 16.068], [1.957, 4.844, 19.874], [1.225, 10.082, 23.438], [3.447, 8.38, 21.54], [6.388, 3.087, 21.84], [1.088, 2.938, 19.462], [7.694, 6.58, 23.555], [7.182, 4.427, 17.773], [2.734, 1.041, 19.59], [9.091, 10.054, 18.412], [7.941, 8.219, 21.471], [8.911, 4.837, 23.2], [7.058, 9.907, 19.92], [7.949, 9.866, 13.946], [2.55, 1.334, 23.386], [-0.527, 3.078, 22.497], [4.429, 6.66, 20.848], [6.388, 10.088, 21.843], [7.91, 4.916, 21.466], [2.003, 6.607, 21.608], [7.693, 10.082, 23.566], [-0.528, 6.584, 22.499], [-0.528, 10.082, 22.508], [5.497, 8.338, 22.467], [0.185, 4.831, 24.273], [3.332, 4.872, 21.422], [3.484, 1.311, 21.563], [5.284, 7.09, 18.511], [8.247, 4.938, 19.451], [5.407, 3.447, 18.632], [4.618, 5.224, 18.649], [8.91, 8.336, 23.209], [8.434, 8.372, 19.404], [2.552, 4.838, 23.385], [-0.141, 8.522, 20.153], [-0.049, 1.307, 19.906], [2.021, 10.133, 21.603], [9.397, 10.578, 15.182], [9.866, 3.89, 19.23], [-0.008, 0.828, 16.75], [4.483, 10.093, 20.962], [0.184, 1.336, 24.282], [8.012, 1.095, 19.233], [7.061, 3.138, 19.917], [1.166, 6.834, 15.207], [2.353, 8.306, 19.754], [1.223, 3.083, 23.433], [0.183, 8.331, 24.28], [3.788, 0.627, 16.232], [1.02, 10.087, 19.647], [4.442, 3.314, 15.068], [6.833, 6.656, 19.815], [8.852, 1.919, 17.431], [3.631, 7.519, 14.468], [4.372, 9.838, 14.295], [4.312, 5.499, 14.882], [-0.094, 4.845, 15.93], [4.474, 9.257, 11.867], [5.663, 2.736, 13.243], [1.179, 2.522, 17.53], [2.15, 8.034, 10.796], [0.411, 3.68, 12.864], [5.367, 6.709, 16.446], [1.206, 1.547, 15.226], [1.426, 7.178, 12.766], [0.368, 5.457, 13.728], [4.588, 8.942, 18.279], [8.706, 7.31, 11.775], [3.819, 2.609, 17.84], [6.123, 5.368, 13.667], [6.708, 8.699, 15.164], [0.436, 0.394, 13.321], [8.728, 3.742, 16.528]]}, "notes_on_the_results": {"known_limit": "Where our DFT code holds a lanthanide's 4f shell in the core, it uses pslibrary's PAW files with an added f projector. That projector was set by agreement with VASP, so a repeat in VASP isn't wholly independent. "}, "run_times": ["melt and quench of 2 cells with the learned potential PET-MAD, 64 runs (164 atoms): 2,757 to 4,960 s each on 4 vCPUs (AMD EPYC, Intel Xeon).", "r²SCAN relaxation in our DFT code, 127 runs (164 atoms): 118 to 1,465 s each on 16 vCPUs (AMD EPYC, Intel Xeon).", "HSE06 single point in our DFT code, 4 runs (164 atoms): 840 to 1,235 s each on 16 vCPUs (Intel Xeon)."]}